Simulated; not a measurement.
{"formula": "Na8P8O24·6H2O", "space_group": "P-1", "property": "effective masses", "method": {"name": "r²SCAN without spin–orbit coupling or phonons, as the bare bands' conductivity masses, averaged over each edge's carriers at 300 K", "program": "The DFT code and BoltzTraP2 26.3.1", "known_error": "We have no test on bands as narrow as its holes', whose masses depend strongly on the functional, and whose real carriers often hop as small polarons, while in our tests the electrons' masses of 12 semiconductors were 8% off HSE06's."}, "notes": ["A carrier's mass is the harmonic mean over directions.", "The distance to the next band is the least at one k-point, among the states within 0.1 eV of the edge.", "A density-of-states mass gives the effective density of states at 300 K, and can lie under the conductivity mass where a band isn't parabolic.", "Values are capped at 50 mₑ. A heavier mass is only rough, and the interpolation's noise can make it far too light.", "Coordinates of k are in the reciprocal axes of the conventional cell.", "The remaining notes are on the crystal's structure and ground state.", "The gap in r²SCAN is typically 20 to 30% too narrow, by our tests."], "values": {"electron_mass_mₑ": 0.61, "electron_masses_by_direction_mₑ": {"at 17° from [1−10]": 0.58, "at 10° from [110]": 0.61, "at 8° from the normal to the ab plane": 0.63}, "electron_density_of_states_mass_mₑ": 0.6, "effective_density_of_conduction_states_at_300_K_per_cm3": 1.2e+19, "conduction_bottom_at": "Γ", "distance_to_the_next_conduction_band_eV": 1.2, "hole_mass_mₑ": 16, "hole_masses_by_direction_mₑ": {"at 26° from [10−1]": 8.5, "at 5° from [111]": 18, "at 11° from [1−11]": "over 50"}, "hole_density_of_states_mass_mₑ": 9.3, "effective_density_of_valence_states_at_300_K_per_cm3": 7.1e+20, "valence_top_at": "zone-boundary point k = (0, 0.5, −0.5)", "distance_to_the_next_valence_band_eV": 0.02}, "structure": {"cell": {"a": 6.569, "b": 10.001, "c": 11.146, "alpha": 104.36, "beta": 101.36, "gamma": 90.88}, "sites": [["Na", "2i", 0.0058, 0.1576, 0.1326], ["Na", "2i", 0.2542, 0.5313, 0.9133], ["Na", "2i", 0.3167, 0.0573, 0.3913], ["Na", "2i", 0.431, 0.2183, 0.7409], ["H", "2i", 0.0407, 0.8806, 0.1462], ["H", "2i", 0.1882, 0.1039, 0.9126], ["H", "2i", 0.2251, 0.3092, 0.533], ["H", "2i", 0.4519, 0.3541, 0.5329], ["H", "2i", 0.463, 0.9754, 0.1219], ["H", "2i", 0.4579, 0.842, 0.0114], ["P", "2i", 0.0892, 0.7244, 0.3084], ["P", "2i", 0.1791, 0.8587, 0.5884], ["P", "2i", 0.2768, 0.4793, 0.1979], ["P", "2i", 0.4689, 0.7461, 0.761], ["O", "2i", 0.0224, 0.8869, 0.6688], ["O", "2i", 0.0459, 0.0897, 0.9224], ["O", "2i", 0.0549, 0.7698, 0.4514], ["O", "2i", 0.0877, 0.3908, 0.1251], ["O", "2i", 0.1203, 0.3204, 0.7726], ["O", "2i", 0.2222, 0.5914, 0.3172], ["O", "2i", 0.223, 0.8307, 0.282], ["O", "2i", 0.3163, 0.9731, 0.5769], ["O", "2i", 0.3206, 0.738, 0.6262], ["O", "2i", 0.3424, 0.7366, 0.8568], ["O", "2i", 0.3654, 0.2799, 0.5415], ["O", "2i", 0.3714, 0.136, 0.2076], ["O", "2i", 0.4034, 0.5489, 0.1302], ["O", "2i", 0.4285, 0.3977, 0.2839], ["O", "2i", 0.4675, 0.1096, 0.9036]], "relaxed_in": "r²SCAN", "starting_structure": "a measured one from the Crystallography Open Database"}, "ground_state": {"method": "r²SCAN", "program": "dft", "energy_above_hull_meV_per_atom": 30, "magnetic_order": "none"}, "notes_on_the_results": {"notes": ["Holes, whose edge lies at the zone-boundary point k = (0, 0.5, −0.5): 8.53 mₑ at 26° from [10−1], 18.2 at 5° from [111] and 55 at 11° from [1−11], with a harmonic mean of 15.8. Their density-of-states mass, with all bands and valleys, is 9.28 mₑ. At the edge's own wavevector, the next band lies 0.09 eV lower. Among the states within 0.1 eV of the edge, that vertical distance falls to about 0.02 eV."]}, "run_times": {"this_property": ["r²SCAN single point with band energies, 5 runs (58 atoms, 16 k-points): from 35 s (bands at 50 k-points) to 2.2 min (bands at 320 k-points) on 16 vCPUs (AMD EPYC), summing to 7.5 min.", "BoltzTraP2, band interpolation and Boltzmann transport (58 atoms, 11 bands, 490 irreducible k-points): 6 s on 4 vCPUs (AMD EPYC).", "Together these used 2.0 vCPU-hours."]}}